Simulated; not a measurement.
{"formula": "Li2AuIn", "space_group": "F-43m", "property": "Seebeck coefficient against doping and temperature", "of": {"carriers": "holes"}, "method": {"name": "Boltzmann equation at a constant relaxation time, on r²SCAN's bands with spin–orbit coupling", "program": "The DFT code and BoltzTraP2 26.3.1", "known_error": "In our tests on six undoped semimetals at 300 K, it had the wrong sign in four, and missed the measured coefficients by 9 to 177 μV/K. In later tests with the DFT code on ScAs and WSi₂, whose bands overlap by over 1 eV, it had the right signs, and missed their small coefficients by up to 7 μV/K. Our only test on a doped crystal whose bands overlap by over 0.1 eV in r²SCAN was Cu₃SbSe₄, which is really a semiconductor, and there it missed measured coefficients by up to 340 μV/K."}, "notes": ["Each mass is that of one parabolic band with as many holes and the same conductivity or Seebeck coefficient. Those are of the holes alone, and count the undoped crystal's own among them. The Seebeck mass is null where no such band was found.", "While one sign of carrier conducts, the coefficient depends on how the relaxation time changes with energy, and not on its length. The second set of values has scattering in proportion to the density of states, which in doped crystals missed measurements by more, nearly always falling short, and sometimes had the wrong sign. Among undoped semimetals it had the measured sign in CoSi, NbP, NbAs, TaAs and ScAs, but on r²SCAN's bands not in Fe₂VAl.", "Doping only moves the Fermi level in the static crystal's bands, which is crude at 10²¹ per cm³. Phonon drag and polarons are left out, and whether the crystal can be so doped or so heated isn't calculated."], "caution": "Some of these results are doubtful; see the notes after them.", "structure": {"cell": {"a": 6.478}, "sites": [["Li", "4a", 0, 0, 0], ["Li", "4c", 0.25, 0.25, 0.25], ["Au", "4b", 0.5, 0.5, 0.5], ["In", "4d", 0.75, 0.75, 0.75]], "relaxed_in": "r²SCAN", "starting_structure": "a measured one from the Crystallography Open Database"}, "values": {"net_doping_per_cm3": [1e+18, 1e+19, 1e+20, 1e+21], "seebeck_coefficient_microvolt_per_K": {"300 K": [0, 0, 0, 0], "600 K": [-1, -1, -1, -1], "900 K": [-1, -1, -1, -2]}, "seebeck_coefficient_with_scattering_by_density_of_states_microvolt_per_K": {"300 K": [-2, -2, -2, -2], "600 K": [-4, -4, -4, -4], "900 K": [-6, -6, -6, -7]}, "conductivity_over_relaxation_time_1e18_per_ohm_m_s": {"300 K": [1100, 1100, 1100, 1100], "600 K": [1100, 1100, 1100, 1100], "900 K": [1100, 1100, 1100, 1100]}, "undoped_seebeck_coefficient_microvolt_per_K": {"300 K": 0, "600 K": -1, "900 K": -1}, "undoped_seebeck_coefficient_with_scattering_by_density_of_states_microvolt_per_K": {"300 K": -2, "600 K": -4, "900 K": -6}, "undoped_conductivity_over_relaxation_time_1e18_per_ohm_m_s": {"300 K": 1100, "600 K": 1100, "900 K": 1100}, "undoped_carriers_of_each_sign_per_cm3": {"300 K": 1.1e+22, "600 K": 1.1e+22, "900 K": 1.1e+22}, "fermi_level_below_the_valence_band_top_eV": {"300 K": [3.85, 3.85, 3.85, 3.91], "600 K": [3.85, 3.85, 3.85, 3.9], "900 K": [3.85, 3.85, 3.85, 3.9]}, "conductivity_mass_in_electron_masses": {"300 K": [0.44, 0.44, 0.44, 0.45], "600 K": [0.44, 0.44, 0.44, 0.46], "900 K": [0.44, 0.44, 0.44, 0.46]}, "seebeck_mass_in_electron_masses": {"300 K": [null, null, null, null], "600 K": [null, null, null, null], "900 K": [0.24, 0.24, 0.24, null]}, "overlap_of_these_bands_eV": 5.09}, "ground_state": {"method": "r²SCAN", "program": "dft", "energy_above_hull_meV_per_atom": 0, "magnetic_order": "none"}, "notes_on_the_results": {"notes": ["The undoped crystal's own electrons and holes change the coefficient by 10 μV/K or more up to 10²⁰ per cm³ at 300 K, up to 10²¹ at 600 K and up to 10²¹ at 900 K, and the second set's often at heavier doping and lower temperature too. Those values, of which some even have their sign reversed, hang on the overlap, and on giving electrons and holes the same relaxation time. r²SCAN can close a real gap. HSE06 gives these bands no gap.", "The bands have an overlap of 5.09 eV, against an overlap of 4.97 eV without spin–orbit coupling. A narrow gap or an overlap can change much with the method, and these results with it.", "Within 0.3 eV of their top, the valence bands have maxima at Γ (one valley).", "BoltzTraP2 interpolated the bands from 634 k-points that symmetry leaves distinct, and misses further points in and around the overlap by about 3 meV.", "If the real crystal has a gap, even HSE06 may leave it too narrow or closed, since the structure was relaxed without one, which can move the bonds that set it.", "The undoped values hang on the overlap, and the coefficient above all on the assumption that electrons and holes have the same relaxation time.", "No doping that was calculated gives the coefficient the carriers' own sign, so they have no power factor."]}, "run_times": {"this_property": ["r²SCAN+SOC single point with band energies (4 atoms, 9×9×9 k-mesh, bands at 29 k-points): 13 s on 4 vCPUs (AMD EPYC).", "r²SCAN+SOC single point with band energies, 3 runs (4 atoms, 9×9×9 k-mesh): from 8 s (bands at 136 k-points) to 12 s (bands at 247 k-points) on 16 vCPUs (AMD EPYC), summing to 32 s.", "BoltzTraP2, band interpolation and Boltzmann transport (4 atoms, 14 bands, 634 irreducible k-points): 43 s on 4 vCPUs (AMD EPYC).", "BoltzTraP2, band interpolation and search for valleys (4 atoms, 14 bands, 634 irreducible k-points): 33 s on 4 vCPUs (AMD EPYC).", "Together these used 14 vCPU-minutes."]}}